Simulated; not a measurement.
{"formula": "C17H17I2N2P", "space_group": "P-1", "property": "Bader charges", "method": {"name": "r²SCAN+rVV10, with Bader's analysis of the density", "program": "our DFT code", "known_error": "In our tests on over 100 crystals, our DFT code's and VASP's mean charges of an element differed by 0.01 e in the median, and by about 0.3 e at most, in perchlorates, where our DFT code's match a calculation with all the electrons."}, "notes": ["Sites are numbered by element in the order of the structure's list, and are given only where an element's atoms differ by 0.05 e or more.", "A Bader charge is not an oxidation state: in a salt it's usually smaller, and in an alloy it also counts how the atoms share the space.", "Our own script averages the atoms' charges, and gives any maximum of the density on a bond between two like atoms of a non-metal or metalloid to those atoms.", "The values leave out spin–orbit coupling.", "The remaining notes are on the crystal's structure and ground state.", "In a crystal of molecules, the gap in r²SCAN+rVV10 was typically 35 to 45% narrower than by G₀W₀ in our tests.", "With spin–orbit coupling a gap in r²SCAN+rVV10 is usually too narrow, so it needn't be nearer the real one than the gap without."], "caution": "The crystal's structure or ground state is in some doubt; see the notes after the results.", "values": {"mean_charges_e": {"C": 0.0, "H": 0.07, "P": 1.73, "N": -1.3, "I": -0.21}, "charges_of_unlike_sites_e": {"C1": -0.03, "C2": -0.05, "C3": -0.63, "C4": -0.05, "C5": -0.04, "C6": -0.04, "C7": -0.04, "C8": -0.04, "C9": 0.21, "C10": 0.41, "C11": 0.31, "C12": 0.53, "C13": 0.3, "C14": -0.63, "C15": -0.05, "C16": -0.05, "C17": -0.03, "H1": 0.05, "H2": 0.08, "H3": 0.06, "H4": 0.06, "H5": 0.08, "H6": 0.07, "H7": 0.04, "H8": 0.16, "H9": 0.05, "H10": 0.06, "H11": 0.1, "H12": 0.05, "H13": 0.07, "H14": 0.07, "H15": 0.08, "H16": 0.05, "H17": 0.06, "I1": -0.65, "I2": 0.24}, "mean_basin_volumes_Å3": {"C": 11.1, "H": 6.7, "P": 16.5, "N": 11.1, "I": 47.6}}, "structure": {"cell": {"a": 7.419, "b": 8.444, "c": 14.533, "alpha": 81.97, "beta": 86.82, "gamma": 81.46}, "sites": [["C", "2i", 0.0018, 0.0174, 0.348], ["C", "2i", 0.014, 0.3387, 0.2758], ["C", "2i", 0.1533, 0.7112, 0.6941], ["C", "2i", 0.1581, 0.8732, 0.6579], ["C", "2i", 0.1673, 0.0685, 0.3174], ["C", "2i", 0.1734, 0.2293, 0.282], ["C", "2i", 0.2123, 0.4111, 0.5807], ["C", "2i", 0.2264, 0.3035, 0.5156], ["C", "2i", 0.269, 0.2967, 0.9502], ["C", "2i", 0.2732, 0.4448, 0.9762], ["C", "2i", 0.307, 0.1794, 0.7998], ["C", "2i", 0.3161, 0.4672, 0.8222], ["C", "2i", 0.3159, 0.718, 0.8959], ["C", "2i", 0.3675, 0.4331, 0.6252], ["C", "2i", 0.3949, 0.2171, 0.4945], ["C", "2i", 0.4501, 0.7595, 0.4626], ["C", "2i", 0.4631, 0.6508, 0.3983], ["H", "2i", -0.0034, 0.8913, 0.3736], ["H", "2i", 0.0213, 0.4631, 0.2461], ["H", "2i", 0.0802, 0.4764, 0.5976], ["H", "2i", 0.1062, 0.2862, 0.4811], ["H", "2i", 0.23, 0.2173, 0.7373], ["H", "2i", 0.1897, 0.7916, 0.8716], ["H", "2i", 0.2877, 0.9146, 0.6364], ["H", "2i", 0.255, 0.4875, 0.0433], ["H", "2i", 0.2904, -0.0188, 0.3193], ["H", "2i", 0.3018, 0.2711, 0.2589], ["H", "2i", 0.337, 0.7375, 0.9668], ["H", "2i", 0.3179, 0.8241, 0.4803], ["H", "2i", 0.2466, 0.0825, 0.8417], ["H", "2i", 0.4506, 0.14, 0.7829], ["H", "2i", 0.342, 0.6319, 0.3651], ["H", "2i", 0.4045, 0.1335, 0.4436], ["H", "2i", 0.4306, 0.7504, 0.8506], ["P", "2i", 0.3696, 0.5764, 0.7082], ["N", "2i", 0.2942, 0.3127, 0.8544], ["N", "2i", 0.3032, 0.5474, 0.897], ["I", "2i", 0.2038, 0.7254, 0.1687], ["I", "2i", 0.233, 0.0833, 0.0373]], "relaxed_in": "r²SCAN+rVV10", "starting_structure": "a measured one from the Crystallography Open Database"}, "ground_state": {"method": "r²SCAN+rVV10", "program": "our DFT code", "energy_above_hull_meV_per_atom": 229, "magnetic_order": "none"}, "notes_on_the_results": {"notes": ["The remaining notes are on the crystal's structure and ground state.", "The ground state's band edges weren't searched for again with spin–orbit coupling, so its gap with that may be too wide."]}, "run_times": {"this_property": ["Our DFT code, r²SCAN+rVV10 single point with Bader charges (78 atoms, 60 k-points): 69 s on 16 vCPUs (Intel Xeon)."]}}